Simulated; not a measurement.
{"step": "Pt(acac)2* + O* → Pt(acac)* + CH3C(O)2CHC(CH3)O*", "abbreviations": {"acac": "acetylacetonate, C5H7O2"}, "face": "Pt(111)", "about": "Part of a network of reactions for the thermal atomic layer deposition of Pt on itself. The slab was cut from the crystal at rev-vdW-DF2's lattice (a = 3.954 Å), and is 6.8 Å thick, with its lowest 50% of atoms held. In rev-vdW-DF2's tests of this slab with Cl, CO and an adatom, a finer k-mesh than the energies' moved an energy of adsorption by up to 0.02 eV (1.5%), a wider cell (where the site was the same) by 0.03 eV (1.7%), and more held layers by 0.04 eV (2.7%), where the percentages are of those energies' mean size.", "method": "Plane-wave PAW DFT in our DFT code. rev-vdW-DF2 made the structures and vibrations, from starts that learned potentials proposed, and r²SCAN+rVV10, optB88-vdW and RPBE are single points on those structures. optB88-vdW is close kin to rev-vdW-DF2, so their agreement shows little, and RPBE has no dispersion, so it binds large fragments too weakly. A star marks what is adsorbed. Each fragment is alone in its cell on a clean face, where a film that grows is crowded and rough. Energies are electronic, with no zero-point energy unless they say so. The slab is Pt100, with its lowest 50 atoms held, in a cell of 1.69 nm² by 25 Å, with a dipole correction. Its k-mesh is 2×2 shifted for structures and 2×2 shifted for energies, which are extrapolated from a Gaussian smearing of 0.2 eV. Each energy had a search for lower electronic states. rev-vdW-DF2's also tested for a magnet, and the other methods have spin only where it found one. Wavenumbers are with the slab held still, so by the reduced mass the stretch of a bond to one of its atoms is too low, by up to about half where that atom is much the lighter. Reactants and products are each at their lowest found, and apart, from runs that aren't among those timed here. For a metal complex that any cycle doses, a whole silane, H2, O2, O3 and N2O, that is only among the forms in which it lands from the gas. Atoms count as bonded within 1.22 times the sum of their covalent radii plus 0.1 Å, and hollows of different stacking aren't told apart.", "search": "The learned potential PET-MAD began 64 scans, and refined the lowest. Another learned potential climbed from 32 copies of the lowest tops. DFT tried 1 of the lowest paths, and a lower one may exist. Moves between sites and conformers are taken to be faster than the step. One calculator jumped between all these structures, which is the likely cause of any warning on its trajectory's energy.", "known_errors": ["Against 15 barriers of small molecules on Ru, Rh, Ir and NiAl, derived from measurements (three are those of functionals that match molecular beams, one of them RPBE), the mean absolute error was 0.41 eV (46% of the mean size) in rev-vdW-DF2, 0.50 (55%) in r²SCAN+rVV10, 0.35 (39%) in optB88-vdW and 0.16 (18%) in RPBE. On average rev-vdW-DF2 put the 7 from the gas 0.56 eV (77%) too low, the 5 splittings on the surface 0.29 eV (31%) too low and the 3 recombinations 0.28 eV (22%) too high. In rev-vdW-DF2, 29 differences between them of over 0.2 eV (0.87 on average) were 58% off, and 86% had the right sign. So rev-vdW-DF2 missed our pass mark (0.2 eV and 25%, with differences under 50% off and 85% right in sign). RPBE met it. Trends between faces are barely tested. No measured case had a halogen, a precursor or a large ligand, or was on Mo or a silicide.", "In all 26 whole reactions that were checked against tabulated enthalpies (of metal halides, carbonyls and RuO₄), all four methods put the way from the gaseous precursor to the film too far uphill, by a mean 1.6 to 1.9 eV a molecule (47% to 57% of the mean size). Their spread doesn't show this error, and how it's shared among the steps is unknown.", "A random 162 steps were searched again on PET-MAD alone, about three times as hard and from another seed. In rev-vdW-DF2 its top was over 0.1 eV lower (about 14% of a typical barrier) in 24, and that much higher in 11. Only 10 of the lower ones were converged saddles that lead to the products, and those were at most 0.5 eV lower.", "As a test of the program alone, VASP made r²SCAN+rVV10 single points on the same structures for 1099 steps of smaller fragments without spin. Its barriers differed from our DFT code's by a mean 0.004 eV (0.6% of their mean size), and by at most 0.03."], "outcome": "The top is a saddle that was converged on DFT's forces, with a negative curvature along its mode. DFT relaxations from its two sides gave the structures before and after it. Those could stop at 0.05 eV/Å, so either may be a shelf and no true minimum. It's the highest point of a path of several stages, not all of which DFT followed.", "top_above_the_reactants_eV": {"rev-vdW-DF2": 1.59, "r²SCAN+rVV10": 1.72, "optB88-vdW": 1.68, "RPBE": 1.86, "range": "0.27 eV, 16% of their mean size (0.13 eV without RPBE)"}, "reaction_energy_eV": {"rev-vdW-DF2": 0.71, "r²SCAN+rVV10": 0.88, "optB88-vdW": 0.79, "RPBE": -0.24, "range": "1.12 eV, 171% of their mean size (0.17 eV without RPBE)", "signs": "differ, but only by RPBE's"}, "rates": {"about": "By transition-state theory, at kT/h over the highest in free energy of the top and the two sides, with no tunnelling, diffusion or count of equivalent paths. Where two fragments meet, a constant is per site, and is to be multiplied by both coverages. The adsorbate's atoms vibrate harmonically on a rigid slab, with imaginary modes and those under 50 cm⁻¹ raised to that, which understates the entropy of what is loosely bound.", "°C": [200, 300, 400], "forward": {"rev-vdW-DF2_zero_point_change_to_the_top_eV": -0.06, "rev-vdW-DF2_prefactor_over_the_top_at_300_°C_per_s": "3.0e+11", "log10_rate_constant_per_s": {"rev-vdW-DF2": [-4.9, -2.0, 0.0], "r²SCAN+rVV10": [-6.2, -3.1, -0.9], "optB88-vdW": [-5.8, -2.8, -0.6], "RPBE": [-7.7, -4.3, -2.0], "range": [2.8, 2.3, 2.0], "range_without_RPBE": [1.3, 1.1, 0.9]}}, "backward": {"rev-vdW-DF2_zero_point_change_to_the_top_eV": -0.04, "rev-vdW-DF2_prefactor_over_the_top_at_300_°C_per_s": "1.8e+10", "log10_rate_constant_per_s": {"rev-vdW-DF2": [1.3, 2.8, 3.9], "r²SCAN+rVV10": [1.8, 3.2, 4.3], "optB88-vdW": [1.3, 2.8, 3.9], "RPBE": [-11.7, -7.9, -5.2], "range": [13.5, 11.1, 9.5], "range_without_RPBE": [0.5, 0.4, 0.4]}}}, "in_rev-vdW-DF2": {"apart": {"Pt(acac)2*": "Pt to 1 Pt; C to 1 Pt (×2)", "O*": "O to 3 Pt", "Pt(acac)*": "Pt to 3 Pt", "CH3C(O)2CHC(CH3)O*": "O to 1 Pt (×3); C to 1 Pt"}, "along_the_path": {"before": {"eV_against_the_top_on_the_structures_mesh": -0.72, "parting_Pt1–O21_Å": 1.99, "forming_C24–O30_Å": 2.85, "bonded": "Pt to 2 Pt; C to 1 Pt (×4); O to 3 Pt"}, "top": {"eV_against_the_top_on_the_structures_mesh": 0.0, "parting_Pt1–O21_Å": 1.99, "forming_C24–O30_Å": 1.81, "bonded": "Pt to 2 Pt; C to 1 Pt (×4); O to 2 Pt"}, "after": {"eV_against_the_top_on_the_structures_mesh": -0.77, "parting_Pt1–O21_Å": 2.03, "forming_C24–O30_Å": 1.38, "bonded": "Pt to 3 Pt; C to 1 Pt (×4); O to 1 Pt (×2)"}}, "at_the_top": {"bonds_to_the_slab_Å": {"Pt1–Pt(s)": [2.9, 2.97], "C8–Pt(s)": [2.19], "C10–Pt(s)": [2.22], "C20–Pt(s)": [2.2], "C22–Pt(s)": [2.12], "O30–Pt(s)": [2.01, 2.11]}, "own_bonds_Å": {"C2–C6": 1.5, "Pt1–O7": 2.04, "C6–O7": 1.27, "C6–C8": 1.47, "C8–C10": 1.52, "C10–C11": 1.53, "Pt1–O15": 2.0, "C10–O15": 1.34, "C16–C20": 1.53, "Pt1–O21": 1.99, "C20–O21": 1.34, "C20–C22": 1.51, "C22–C24": 1.53, "C24–C25": 1.51, "Pt1–O29": 2.05, "C24–O29": 1.3}, "bader_charge_e": -0.43, "bader_charges_e": {"Pt1": 1.0, "C2": 0.01, "C6": 0.78, "O7": -1.04, "C8": -0.07, "C10": 0.6, "C11": 0.03, "O15": -0.96, "C16": 0.03, "C20": 0.59, "O21": -0.96, "C22": -0.05, "C24": 0.88, "C25": 0.04, "O29": -1.04, "O30": -0.73}, "work_function_eV": {"clean": 5.94, "with_it": 4.79}, "d_band_centre_of_the_bonded_atoms_when_clean_eV": -2.17, "largest_move_of_a_slab_atom_Å": 0.38, "wavenumbers_cm-1": "242i 46 51 83 87 111 124 159 170 178 186 196 202 207 223 236 240 246 265 269 271 272 286 306 323 352 384 390 413 456 469 481 485 514 585 603 615 638 672 681 779 794 867 876 907 951 969 976 980 982 992 998 1005 1008 1084 1091 1136 1159 1205 1214 1283 1330 1336 1338 1341 1341 1344 1392 1407 1408 1420 1420 1421 1421 1426 1453 2912 2913 2928 2942 2972 2977 2992 2994 3005 3019 3032 3033 3046 3052", "structure_Å": "Pt1 0.00 0.00 2.44; C2 3.48 2.42 3.31; H3 2.99 3.38 3.10; H4 3.50 2.28 4.41; H5 4.51 2.43 2.93; C6 2.68 1.29 2.73; O7 1.42 1.43 2.82; C8 3.40 0.11 2.23; H9 4.40 0.06 2.68; C10 2.73 -1.26 2.29; C11 3.55 -2.30 3.03; H12 4.59 -2.32 2.68; H13 3.11 -3.30 2.89; H14 3.52 -2.06 4.11; O15 1.44 -1.38 2.62; C16 -3.31 -2.62 3.02; H17 -2.77 -3.56 2.85; H18 -4.35 -2.73 2.68; H19 -3.30 -2.39 4.10; C20 -2.61 -1.47 2.29; O21 -1.31 -1.49 2.61; C22 -3.40 -0.19 2.26; H23 -4.38 -0.36 2.75; C24 -2.79 1.12 2.77; C25 -3.51 1.75 3.95; H26 -3.13 2.77 4.09; H27 -3.27 1.16 4.85; H28 -4.59 1.77 3.80; O29 -1.51 1.34 2.78; O30 -3.60 2.11 1.50; Pt(s) -1.30 0.56 -0.09; Pt(s) 1.41 0.60 -0.11; Pt(s) 4.14 0.56 0.22; Pt(s) 2.85 -1.86 0.15; Pt(s) -2.72 -1.94 0.15; Pt(s) -4.11 0.41 0.35; Pt(s) -2.61 3.07 0.03"}}, "notes": ["Pt(acac)2* is taken as it lands from the gas, with no full bond from its Pt to the slab. A form with one may be much lower, and may be the one in which it lands on another face.", "Whatever has over nine atoms other than H is in a wider cell than the rest. Each energy is taken against its own cell's clean slab."], "run_times": ["a search for a fragment's poses with the learned potential PET-MAD (129 atoms): 2,065 s on 16 vCPUs (AMD EPYC).", "a search for a step's saddles with the learned potential PET-MAD (130 atoms): 7,205 s on 16 vCPUs (AMD EPYC).", "rev-vdW-DF2 search for a saddle and its ends in our DFT code, with the learned potential PET-MAD choosing the steps (130 atoms): 3,141 s on 16 vCPUs (Intel Xeon).", "rev-vdW-DF2 relaxation of a slab in our DFT code (100 atoms): 124 s on 16 vCPUs (Intel Xeon).", "rev-vdW-DF2 single point on a slab in our DFT code, with a search for lower electronic states, 3 runs (100 to 130 atoms): 39 to 723 s each on 16 vCPUs (AMD EPYC).", "r²SCAN+rVV10 single point on a slab in our DFT code, with a search for lower electronic states, 2 runs (100 to 130 atoms): 258 to 713 s each on 16 vCPUs (AMD EPYC, Intel Xeon).", "optB88-vdW single point on a slab in our DFT code, with a search for lower electronic states, 2 runs (100 to 130 atoms): 83 to 108 s each on 16 vCPUs (AMD EPYC, Intel Xeon).", "RPBE single point on a slab in our DFT code, with a search for lower electronic states, 2 runs (100 to 130 atoms): 103 to 174 s each on 16 vCPUs (AMD EPYC, Intel Xeon).", "searches for saddles and their ends with a learned potential, and not DFT (130 atoms): 28 s on one shared H100.", "rev-vdW-DF2 force constants of an adsorbate by finite differences in our DFT code, 5 runs (130 atoms): 1,422 to 5,999 s each on 16 vCPUs (AMD EPYC, Intel Xeon)."]}